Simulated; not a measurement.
{"formula": "Ba5Ga2As", "space_group": "I4/mcm", "property": "magnetic moments under pressure", "method": {"name": "r²SCAN, from cells of slightly less and more volume with the shape and atoms relaxed, at 0 K", "program": "dft", "known_error": "In our tests of r²SCAN on three strongly magnetic metals, the net moment's fall with pressure was within 12% of the measured one in two of them, but three times too small in YFe₂, and in 29 crystals whose d ln m/d ln V was 1 or more, another meta-GGA found no magnetic order in half, and typically differed by a factor of two in the rest."}, "caution": "The crystal's structure or ground state is in some doubt; see the notes after the results.", "values": {"log_moment_slope_with_log_volume": 0.4, "hydrostatic_bulk_modulus_GPa": 24.0}, "structure": {"cell": {"a": 8.746, "c": 16.024}, "sites": [["Ba", "4c", 0, 0, 0], ["Ba", "16l", 0.1805, 0.6805, 0.1473], ["Ga", "8h", 0.3978, 0.8978, 0], ["As", "4a", 0, 0, 0.25]], "relaxed_in": "r²SCAN", "starting_structure": "a guess, made by putting other elements into a known structure and scaling its cell"}, "ground_state": {"method": "r²SCAN", "program": "dft", "energy_above_hull_meV_per_atom": 35, "magnetic_order": "ferromagnetic", "kind_of_order_is_decided_in_this_method": false}, "notes_on_the_results": {"notes": ["With 2% less and more volume (steps of 0.02 in ln V), and the shape and atoms relaxed, in the same magnetic order, the pressure changes by +0.50 and −0.46 GPa, which is a bulk modulus of 24.0 GPa. Each 1% of volume changes a by 0.26% and c by 0.48%.", "The integral of the spin density's size, which is 0.29 μB per atom, changes by −0.75% when squeezed and by +0.83% when stretched, so d ln m/d ln V is 0.40. The net moment changes by −0.014 and +0.016 μB per formula unit.", "The remaining notes are on the crystal's structure and ground state.", "The magnetic order is undecided, since the lowest states are too close to rank with confidence. DFT often gives a metal weak moments that the real one lacks, so this one's may not be real."]}, "run_times": {"this_property": ["r²SCAN relaxation in a fixed cell, 5 runs (16 atoms, 147 k-points, spin-polarised): from 38 s to 68 s (both of those: 2 steps) on 16 vCPUs (Intel Xeon), summing to 4.6 min."]}}